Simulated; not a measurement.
{"formula": "AgSbSe", "space_group": "Pnma", "property": "dielectric response", "method": {"name": "r²SCAN perturbation theory for the field, and r²SCAN+rVV10 finite displacements for the vibrations, at 0 K", "program": "dft", "known_error": "In our tests against measurements, in r²SCAN, electronic permittivities were typically 5% off (81 crystals)."}, "notes": ["The remaining notes are on the crystal's structure and ground state.", "The ground state's two gaps alone don't show whether spin–orbit coupling has inverted the bands.", "r²SCAN+rVV10 puts Cu's and Ag's filled d levels too high, so such a compound's gap is typically 0.6 to 1.1 eV too narrow, and can close."], "caution": "Some of these results are doubtful; see the notes after them.", "structure": {"cell": {"a": 12.704, "b": 4.295, "c": 6.351}, "sites": [["Ag", "4c", 0.1727, 0.25, 0.0499], ["Sb", "4c", 0.0175, 0.25, 0.3522], ["Se", "4c", 0.3332, 0.25, 0.3134]], "relaxed_in": "r²SCAN+rVV10", "starting_structure": "a calculated one from the Alexandria database"}, "values": {"static_permittivity": null, "electronic_permittivity": null, "ionic_permittivity": null, "refractive_index": null, "principal_refractive_indices": null, "birefringence": null, "reflectance_below_the_gap": null, "electronic_polarisability_Å3_per_formula_unit": null, "static_permittivity_tensor": null, "electronic_permittivity_tensor": null, "born_charges_e": null, "infrared_active_frequencies_cm-1": null, "permittivity_that_each_adds": null, "other_optical_frequencies_cm-1": null, "highest_polar_longitudinal_frequency_cm-1": null}, "ground_state": {"method": "r²SCAN+rVV10", "program": "dft", "energy_above_hull_meV_per_atom": 70, "magnetic_order": "none"}, "notes_on_the_results": {"notes": ["The numbers that follow are only as calculated, and are too unsure to count as results. In r²SCAN+rVV10 the least direct gap is only 0.16 eV, under our limit of 0.3 eV, below which the response to a field may not be converged.", "Electronic permittivity ε∞, with the ions held: 15.43 along a, 13.09 along b and 12.95 along c, with a mean of 13.82. Well below the gap and above the vibrations, the mean gives a refractive index of 3.718, and the birefringence is 0.330. The least direct gap is only 0.16 eV in r²SCAN+rVV10, whose gaps are usually too narrow, so the electronic permittivity and the figures that grow with it may be too large. In our tests r²SCAN's ε∞ was 7% above measurement in GaAs, but 29% in Cu₂O, whose band edge has d states.", "Born charges in e, as means over directions: Ag +1.32 (principal values +1.09, +1.33 and +1.56), Sb +0.53 (principal values +0.18, +0.25 and +1.15), Se −1.85 (principal values −2.30, −1.68 and −1.58).", "Static permittivity, with the ions free and the cell held: 18.6 along a, 14.5 along b and 15.1 along c, with a mean of 16.1. Of the 2.25 that the ions add to the mean permittivity, 0.61 comes from the vibration at 34 cm⁻¹ (kinetic energy 57% Sb, 30% Ag and 13% Se), 0.49 from that at 156 cm⁻¹ (66% Se and 30% Ag) and 0.44 from that at 145 cm⁻¹ (61% Se and 38% Ag).", "Optical vibrations at Γ, without the longitudinal shift, run from 1i to 231 cm⁻¹, and number 33. The lowest optical vibration's kinetic energy is 63% Ag and 32% Se, and the highest one's 66% Se and 34% Sb. With the field that a long polar wave brings, the highest frequency in any direction is 233 cm⁻¹.", "The lowest frequency is too near zero to tell whether the crystal would distort, since for such a vibration a real one under 20 cm⁻¹ can't be told from an imaginary one.", "Spin–orbit coupling more than halves the gap in r²SCAN+rVV10, so these values, which leave it out, may be far off."]}, "run_times": {"this_property": ["r²SCAN+rVV10 finite-difference Γ-point phonons with their ground state (12 atoms, 120 k-points): 9 s on one H100 GPU.", "r²SCAN DFPT permittivity and Born charges with their ground state (12 atoms, 120 k-points, further k-points of its own for the field's response): 2.0 min on 16 vCPUs (AMD EPYC).", "Together these used 31 vCPU-minutes and 9 s of an H100."]}}